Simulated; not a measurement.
{"formula": "Y2Co3Ni", "space_group": "R-3m", "property": "surface energy and work function", "of": {"face": "(0 0 0 1)", "terminations": ["Ni, with Y at 0.63 Å beneath it as cut", "Y, with 3 Co at 1.58 Å beneath it as cut"]}, "method": {"name": "r²SCAN on a slab", "program": "dft", "known_error": "In our r²SCAN tests on four faces of Fe and Ni, work functions were 0.25 to 1.0 eV too low, and Fe's mean surface energy matched measurement; other magnets' are untested."}, "notes": ["The slab was started in the crystal's magnetic order, and no other was tried at the face.", "The surface stress is rough: in our test on one face of a metal, it went from 0.8 to 1.9 N/m with the mesh and the thickness.", "The moments are sizes, for each element's outermost atoms, however deep those lie. Each is within a sphere whose radius is about 0.4 of its atom's shortest bond, so a change in that bond at the face changes the value by that alone.", "The cut breaks 28.5 Y–Co (3.17 Å), 14.2 Co–Ni (2.63 Å), 14.2 Y–Ni (2.92 Å) and 14.2 Y–Y (3.11 Å) bonds per nm², for the two new faces together.", "The slab's two sides differ, so its energy and stress are their means, and any pair of numbers is in the order of the terminations.", "The slab is bare and stoichiometric. A learned potential (PET-OMat) chose its cut and starting positions, from which r²SCAN relaxed it, with its middle held. A reconstruction may have been missed, and no other thickness was tried.", "The remaining notes are on the crystal's structure and ground state.", "r²SCAN puts the magnetic metals Cr, Fe and Co too low in energy beside many of their compounds, so one that has been made can seem unstable, most of all where that element is among its competing phases.", "r²SCAN can give a metal moments that are too large, or that the real one lacks, and can choose the wrong order."], "values": {"mean_surface_energy_J_per_m2": 1.46, "work_function_eV": [3.4, 2.3], "mean_tensile_surface_stress_averaged_over_directions_N_per_m": 2.7, "outer_atoms_move_out_from_slab_middle_A": [{"Ni": -0.38}, {"Y": 0.02}], "moment_within_spheres_of_topmost_atoms_μB": [{"Co": 1.62}, {"Co": 1.66}], "their_moment_within_spheres_in_the_crystal_μB": [{"Co": 1.57}, {"Co": 1.57}]}, "structure": {"cell": {"a": 4.932, "c": 13.248}, "sites": [["Y", "6c", 0, 0, 0.3806], ["Co", "9d", 0.5, 0, 0.5], ["Ni", "3a", 0, 0, 0]], "relaxed_in": "r²SCAN", "starting_structure": "a calculated one from the Alexandria database", "slab": {"atoms": 18, "thickness_A": 13.2, "surface_cell": {"a": 4.93, "b": 4.93, "gamma": 120.0}}}, "ground_state": {"method": "r²SCAN", "program": "dft", "energy_above_hull_meV_per_atom": 33, "magnetic_order": "ferromagnetic"}, "notes_on_the_results": {"notes": ["Another cut of this face gives 1.43 J/m²."]}, "run_times": {"this_property": ["The learned potential PET-OMat, first guess at the structure, which DFT may not use (6 atoms): 6 s on 4 vCPUs (AMD EPYC).", "The learned potential PET-OMat, screening and relaxations of candidate slabs, 3 runs (at most 96 atoms): from 43 s (1 face) to 6.1 min (12 faces) on 16 vCPUs, summing to 8.2 min.", "r²SCAN relaxation in a fixed cell, 7 runs (spin-polarised, cell with vacuum): from 29 s (18 atoms, 64 k-points, 4 steps) to 3.9 min (36 atoms, 35 k-points, 10 steps) on 16 vCPUs (AMD EPYC), summing to 12 min.", "r²SCAN single point, 14 runs (spin-polarised): from 21 s (6 atoms, 1,815 k-points) to 5.8 min (36 atoms, 64 k-points, cell with vacuum) on 16 vCPUs, summing to 22 min.", "Together these used 11 vCPU-hours.", "These runs were for 7 cuts of its faces together."]}}